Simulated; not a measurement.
{"formula": "Al4GeS7", "space_group": "Pmn2_1", "property": "spin–orbit splittings at the band edges", "method": {"name": "r²SCAN with spin–orbit coupling", "program": "dft", "known_error": "In our tests on 11 semiconductors with no atom heavier than tellurium, r²SCAN's split-off energies were typically 5% under the measured ones (in Carrier and Wei, arXiv:cond-mat/0403409), while its gaps are usually too narrow, and its spin splittings have had only one test against measurement (Sakano et al., arXiv:1205.3005)."}, "notes": ["The bands, and so the gap, were made self-consistent with spin–orbit coupling, with no atom moved.", "Coordinates of k are in the reciprocal axes of the conventional cell.", "The remaining notes are on the crystal's structure and ground state.", "The gap in r²SCAN is typically 20 to 30% too narrow, by our tests."], "structure": {"cell": {"a": 15.062, "b": 6.283, "c": 6.061}, "sites": [["Al", "4b", 0.1219, 0.1763, 0], ["Al", "4b", 0.2497, 0.3281, 0.4698], ["Ge", "2a", 0, 0.6766, 0.6667], ["S", "2a", 0, 0.324, 0.8476], ["S", "4b", 0.1165, 0.825, 0.9052], ["S", "4b", 0.1253, 0.1848, 0.3623], ["S", "4b", 0.2456, 0.3288, 0.8528]], "relaxed_in": "r²SCAN", "starting_structure": "a calculated one from the Alexandria database"}, "values": {"r²SCAN_gap_without_the_coupling_eV": 3.03, "r²SCAN_gap_with_the_coupling_eV": 3.02, "valence_top_at": "near k = (0.5, 0.25, 0.42)", "conduction_bottom_at": "zone-boundary point k = (0, 0.5, 0)", "valence_spin_splitting_meV": 1, "conduction_spin_splitting_meV": 0, "conduction_spin_splitting_coefficient_α_eV_Å": "under 0.05"}, "ground_state": {"method": "r²SCAN", "program": "dft", "energy_above_hull_meV_per_atom": 56, "magnetic_order": "none"}, "notes_on_the_results": {"notes": ["Without the coupling, neither edge is a threefold level that lies clear of the other bands, so no split-off energy is given.", "Spins at the valence edge: the band's two branches lie 1.5 meV apart. The edge is a valley away from the k-points at which time reversal makes them meet, so it has no linear coefficient.", "Spins at the conduction edge: the band's two branches lie within 1 meV of each other. Near the zone-boundary point k = (0, 0.5, 0) they have no splitting that is linear in k, or one with a coefficient under 0.05 eV Å. The fit gives about 0.027, which is too small to be resolved here."]}, "run_times": {"this_property": ["r²SCAN+SOC single point with band energies (24 atoms, 18 k-points, with a search for the band edges over many further k-points): 2.6 min on 16 vCPUs (AMD EPYC)."]}}